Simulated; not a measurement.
{"material": "amorphous Si₀.₈Sc₀.₂O₁.₆₃N₀.₁₈ on monolayer WSe₂", "family": "amorphous insulators on monolayer channels", "design": {"channel": "WSe2", "host": "Si", "guest": "Sc", "share": 0.2, "nitrogen": 0.1}, "what": "one periodic stack of amorphous Si₀.₈Sc₀.₂O₁.₆₃N₀.₁₈ and monolayer WSe₂, with two interfaces", "formula": "Sc10W12H8N10O84Se24Si40", "method": "A stack is periodic, with one perfect trigonal prismatic sheet of 12 formula units between the two faces of a film of the insulator. The film was melted and quenched alone by the learned potential PET-MAD, with every mass set to 25 u, and four hydrogens on each face, which extra anions balance (two H₂O in an oxide). Restraints kept it within 21 Å, the anions apart, and each hydrogen on an anion near its face. That potential, with D3's dispersion, laid the sheet on the film and set the stack's height. Then r²SCAN+rVV10 relaxed its atoms for up to about eight steps at Γ, and r²SCAN at one other k-point lined up the sheet and the film's middle by the potentials at their atoms. The insulator's edges are medians over 6 cells of the glass alone, which PET-MAD quenched and r²SCAN relaxed. They are from PBE0 with 1/ε∞ of exact exchange, in one snapshot of PET-MAD's zero-point and 300 K vibrations. The sheet is cut from the 2H crystal, as r²SCAN+rVV10 relaxes that. Its edges are the free sheet's in HSE06, each moved as spin–orbit coupling moves r²SCAN's. The code is our DFT code, but for the crystal, the spin–orbit shifts and the glass's ε∞, which are VASP's.", "check_against_measurements": {"summary": "This method failed its check, against 20 barriers for holes by photoemission on MoS₂ and WS₂ of one or more layers. A change of insulator was 1.31 eV off (root mean square), where 0.5 was allowed and predicting no change gives 1.28. The values were 1.0 eV off, and the worst, one each of TiO₂ and ZnO, 2.5 eV. Three changes of channel on silica were 0.95 eV off, against 0.57. Six conduction edges by internal photoemission were from 0.4 eV too low to 1.4 eV too high. These figures are from before hydrogen was tethered to the anions in the melt. The channel's gap, which the barrier for electrons subtracts, is unchecked, as are the density, the permittivity and the bonds.", "properties": {}}, "caveats": ["The barriers rest on the dipoles of the film's faces, which the potential and the assumed amount of hydrogen set, and the standard errors leave that out. The potential feels no long-range field, and nothing keeps a film unpolarised. So a stack's barriers are for the film's middle, between faces whose own can differ by 2 eV. An insulator that is grown on a sheet may meet it quite differently, and its screening of the sheet's gap isn't included.", "A stack has a gap if r²SCAN gives it over 0.3 eV at its one k-point. The others are averaged in, and the mean is unsound if they are the majority.", "By our own rule, a cell is partly crystallised if its cations' strongest Bragg peak is over half a perfect crystal's. Glassy ones have 0.15 to 0.4 of it, and some lie between.", "The hybrid's gaps of these glasses can miss those of real films by about 2 eV either way. Silica's is 9.9 eV against a measured 8.9 (Afanas'ev and Stesmans, 2000).", "The quick quench leaves defects in some films, such as molecules of water, or silicon with under four anions."], "against_photoemission": "This very pair wasn't compared. In the check's SiO₂ on multilayer WSe₂, the insulator's conduction edge over the channel's valence edge is 0.41 eV below one group's measured value. Nitrogen moves the valence edge, and this design may miss by another amount.", "this_stack": {"electron_barrier_ev": 1.394, "hole_barrier_ev": 4.256, "r2scan_gap_at_one_k_point_ev": 1.946}, "mean_of_all_stacks": {"electron_barrier_ev": 1.997, "hole_barrier_ev": 3.656, "percent_with_a_gap": 100.0}, "partly_crystallised": false, "strongest_bragg_peak_of_the_cations": 0.25, "closest_pair_across_without_hydrogen": {"atoms": "Se–O", "angstrom": 3.13}, "hydrogens_on_no_anion": 0, "quench_ps": 14.4, "structure_from_learned_potential": {"lattice_angstrom": [[11.424, 0.0, 0.0], [-5.712, 9.894, 0.0], [0.0, 0.0, 28.093]], "sites_fractional": [["W", 0.1606, 0.6566, 0.0524], ["Se", 0.8271, 0.3237, 0.9929], ["Se", 0.8281, 0.3248, 0.1119], ["W", 0.3285, 0.9908, 0.0525], ["Se", 0.9944, 0.6574, 0.9931], ["Se", 0.9936, 0.6561, 0.1112], ["W", 0.1614, 0.1581, 0.0525], ["Se", 0.8274, 0.8242, 0.9941], ["Se", 0.8281, 0.8237, 0.1118], ["W", 0.3273, 0.4901, 0.0529], ["Se", 0.9942, 0.1568, 0.9933], ["Se", 0.9952, 0.1587, 0.1116], ["W", 0.4934, 0.8232, 0.0533], ["Se", 0.1615, 0.4905, 0.9932], ["Se", 0.1601, 0.4901, 0.1117], ["W", 0.4948, 0.3242, 0.0526], ["Se", 0.1609, 0.9905, 0.9936], ["Se", 0.1618, 0.9907, 0.111], ["W", 0.6606, 0.6567, 0.0528], ["Se", 0.3283, 0.3244, 0.9934], ["Se", 0.3277, 0.3234, 0.1119], ["W", 0.8284, 0.9912, 0.0532], ["Se", 0.4936, 0.6566, 0.9942], ["Se", 0.4941, 0.6568, 0.1123], ["W", 0.661, 0.1589, 0.053], ["Se", 0.3283, 0.8236, 0.9936], ["Se", 0.3264, 0.8238, 0.1119], ["W", 0.8273, 0.4899, 0.0521], ["Se", 0.4947, 0.1577, 0.9933], ["Se", 0.4936, 0.1574, 0.1121], ["W", 0.9941, 0.8231, 0.0526], ["Se", 0.6608, 0.4909, 0.9932], ["Se", 0.6615, 0.4905, 0.1118], ["W", 0.9939, 0.3241, 0.0523], ["Se", 0.6608, 0.9916, 0.9949], ["Se", 0.6609, 0.9911, 0.1122], ["O", 0.8209, 0.4031, 0.7939], ["N", 0.2813, 0.3423, 0.5759], ["O", 0.3484, 0.1665, 0.5185], ["Si", 0.9024, 0.9911, 0.5822], ["O", 0.9428, 0.8691, 0.6918], ["O", 0.4434, 0.9591, 0.408], ["O", 0.5409, 0.7534, 0.6052], ["O", 0.5917, 0.6156, 0.3988], ["O", 0.0019, 0.5908, 0.7394], ["O", 0.4955, 0.194, 0.8553], ["Si", 0.6056, 0.4686, 0.5391], ["O", 0.2416, 0.6944, 0.7024], ["Si", 0.5951, 0.8462, 0.3101], ["Si", 0.588, 0.7792, 0.8499], ["O", 0.0501, 0.6262, 0.4165], ["Si", 0.4473, 0.599, 0.3777], ["Si", 0.0239, 0.4231, 0.5688], ["O", 0.7955, 0.0423, 0.5802], ["Si", 0.1285, 0.0858, 0.8104], ["O", 0.6409, 0.6013, 0.6442], ["O", 0.2073, 0.0919, 0.3499], ["O", 0.0021, 0.131, 0.7112], ["O", 0.2651, 0.3454, 0.4812], ["Si", 0.3683, 0.0441, 0.8422], ["O", 0.0349, 0.0961, 0.6146], ["O", 0.1806, 0.8639, 0.5683], ["O", 0.5294, 0.9197, 0.7343], ["O", 0.0704, 0.0565, 0.865], ["O", 0.8623, 0.3333, 0.5592], ["O", 0.0672, 0.398, 0.6212], ["Si", 0.2847, 0.0362, 0.3106], ["Si", 0.7859, 0.3722, 0.5164], ["Si", 0.5929, 0.0369, 0.3813], ["O", 0.9741, 0.9796, 0.5353], ["O", 0.0506, 0.7957, 0.2095], ["O", 0.0637, 0.1253, 0.4221], ["Si", 0.8582, 0.5397, 0.7649], ["O", 0.1458, 0.9536, 0.4345], ["O", 0.8393, 0.6973, 0.8912], ["O", 0.2627, 0.0715, 0.8117], ["Sc", 0.3152, 0.7627, 0.3568], ["O", 0.8802, 0.4359, 0.3586], ["N", 0.4633, 0.7113, 0.3348], ["O", 0.3277, 0.5547, 0.64], ["Si", 0.9324, 0.6025, 0.454], ["O", 0.8008, 0.8719, 0.4561], ["Si", 0.2606, 0.4244, 0.5313], ["Si", 0.7031, 0.5756, 0.3837], ["Si", 0.3759, 0.6629, 0.5936], ["Si", 0.7441, 0.6235, 0.8456], ["Sc", 0.4438, 0.4064, 0.636], ["Sc", 0.4241, 0.7488, 0.4823], ["O", 0.6981, 0.3042, 0.2927], ["O", 0.7864, 0.6674, 0.3386], ["N", 0.3078, 0.1553, 0.6182], ["Sc", 0.684, 0.088, 0.5388], ["O", 0.3797, 0.0149, 0.6822], ["O", 0.8416, 0.6414, 0.8001], ["O", 0.6309, 0.9049, 0.8153], ["O", 0.5772, 0.9755, 0.3279], ["O", 0.7525, 0.4856, 0.5369], ["Si", 0.5245, 0.3364, 0.8331], ["O", 0.367, 0.4402, 0.3643], ["O", 0.0204, 0.0109, 0.2037], ["Si", 0.0409, 0.0109, 0.7172], ["O", 0.1983, 0.6173, 0.7932], ["O", 0.6574, 0.1994, 0.3809], ["O", 0.9606, 0.9034, 0.3718], ["Si", 0.1417, 0.5815, 0.7383], ["Sc", 0.3439, 0.0261, 0.4511], ["O", 0.4196, 0.9562, 0.8129], ["Si", 0.4172, 0.1738, 0.5717], ["Sc", 0.8606, 0.6962, 0.6637], ["O", 0.0144, 0.6928, 0.6342], ["Si", 0.341, 0.9034, 0.5606], ["O", 0.811, 0.8284, 0.6051], ["O", 0.8922, 0.4522, 0.4749], ["O", 0.9749, 0.7184, 0.4924], ["O", 0.386, 0.3408, 0.8419], ["Si", 0.7451, 0.9739, 0.4591], ["Si", 0.129, 0.7193, 0.5959], ["O", 0.1559, 0.5879, 0.3442], ["O", 0.7458, 0.875, 0.3242], ["Sc", 0.9675, 0.8816, 0.479], ["Si", 0.2813, 0.376, 0.817], ["Si", 0.6119, 0.3484, 0.7231], ["Si", 0.0553, 0.9203, 0.2397], ["Si", 0.0991, 0.0261, 0.3934], ["Si", 0.3746, 0.2862, 0.4771], ["N", 0.1258, 0.4254, 0.7177], ["N", 0.3821, 0.2111, 0.4284], ["O", 0.6588, 0.23, 0.5046], ["O", 0.7499, 0.5111, 0.719], ["Si", 0.722, 0.3362, 0.3486], ["Sc", 0.0354, 0.2596, 0.4549], ["Si", 0.3022, 0.5865, 0.8217], ["O", 0.6182, 0.6104, 0.5548], ["O", 0.5569, 0.3445, 0.7769], ["N", 0.3124, 0.7716, 0.6028], ["O", 0.4228, 0.7046, 0.8515], ["O", 0.0233, 0.9741, 0.774], ["N", 0.1518, 0.2414, 0.7891], ["O", 0.0948, 0.3784, 0.5266], ["Si", 0.8562, 0.8281, 0.3287], ["O", 0.5289, 0.3441, 0.5792], ["Sc", 0.4048, 0.2899, 0.3624], ["Si", 0.0505, 0.2623, 0.7457], ["O", 0.5974, 0.8491, 0.2516], ["Si", 0.0346, 0.5029, 0.3805], ["O", 0.665, 0.1337, 0.797], ["O", 0.8428, 0.1252, 0.4819], ["O", 0.5166, 0.4212, 0.4919], ["O", 0.6485, 0.465, 0.8592], ["N", 0.4702, 0.0593, 0.5732], ["O", 0.2739, 0.8971, 0.327], ["O", 0.4273, 0.1745, 0.3115], ["Sc", 0.4, 0.8611, 0.6824], ["O", 0.348, 0.8685, 0.5039], ["O", 0.0729, 0.5817, 0.5641], ["O", 0.3605, 0.5143, 0.7844], ["O", 0.6346, 0.4149, 0.3655], ["O", 0.7999, 0.5919, 0.4275], ["O", 0.6115, 0.9134, 0.4961], ["N", 0.3496, 0.5963, 0.5378], ["Si", 0.6538, 0.7056, 0.602], ["Si", 0.3442, 0.1317, 0.6768], ["N", 0.4787, 0.2956, 0.6865], ["O", 0.2234, 0.448, 0.8544], ["O", 0.2972, 0.9587, 0.89], ["Si", 0.7758, 0.2589, 0.7678], ["O", 0.3833, 0.6529, 0.4213], ["O", 0.0439, 0.3854, 0.4093], ["O", 0.6521, 0.8287, 0.9025], ["O", 0.2048, 0.0168, 0.2605], ["O", 0.2238, 0.3073, 0.6617], ["O", 0.91, 0.247, 0.7651], ["O", 0.6964, 0.2661, 0.7199], ["O", 0.2006, 0.0801, 0.7044], ["Si", 0.5575, 0.9754, 0.7875], ["Si", 0.1923, 0.2097, 0.6116], ["O", 0.6473, 0.6846, 0.8317], ["Si", 0.1833, 0.4275, 0.661], ["O", 0.9407, 0.859, 0.2801], ["O", 0.6919, 0.9954, 0.4083], ["H", 0.9272, 0.9878, 0.2046], ["H", 0.5101, 0.8032, 0.2368], ["H", 0.602, 0.2449, 0.2861], ["H", 0.045, 0.7228, 0.2282], ["H", 0.2462, 0.9888, 0.9086], ["H", 0.0064, 0.085, 0.8727], ["H", 0.6345, 0.8927, 0.9187], ["H", 0.9051, 0.7916, 0.8875]]}, "structure_after_r2scan": {"lattice_angstrom": [[11.424, 0.0, 0.0], [-5.712, 9.894, 0.0], [0.0, 0.0, 28.093]], "sites_fractional": [["W", 0.1583, 0.6531, 0.0506], ["Se", 0.8243, 0.32, 0.9908], ["Se", 0.8253, 0.3207, 0.1101], ["W", 0.3259, 0.9863, 0.0506], ["Se", 0.9921, 0.6533, 0.9911], ["Se", 0.991, 0.6515, 0.11], ["W", 0.1586, 0.1537, 0.0505], ["Se", 0.8257, 0.8206, 0.9925], ["Se", 0.8255, 0.8198, 0.1106], ["W", 0.3246, 0.4858, 0.0508], ["Se", 0.9912, 0.1529, 0.9911], ["Se", 0.9925, 0.155, 0.1099], ["W", 0.4905, 0.8186, 0.0512], ["Se", 0.1586, 0.4867, 0.9911], ["Se", 0.1576, 0.4861, 0.11], ["W", 0.4911, 0.3197, 0.0507], ["Se", 0.1583, 0.9859, 0.9915], ["Se", 0.1598, 0.9873, 0.1098], ["W", 0.6579, 0.653, 0.051], ["Se", 0.325, 0.32, 0.9909], ["Se", 0.3245, 0.3192, 0.1103], ["W", 0.8257, 0.9872, 0.0512], ["Se", 0.4908, 0.6521, 0.9916], ["Se", 0.4909, 0.6522, 0.1105], ["W", 0.6581, 0.1549, 0.051], ["Se", 0.3253, 0.8191, 0.9912], ["Se", 0.3242, 0.8195, 0.1104], ["W", 0.8249, 0.4864, 0.0503], ["Se", 0.4916, 0.1537, 0.9911], ["Se", 0.4912, 0.1534, 0.1103], ["W", 0.9922, 0.8192, 0.0511], ["Se", 0.6576, 0.4868, 0.9912], ["Se", 0.6583, 0.4861, 0.1101], ["W", 0.991, 0.3201, 0.0503], ["Se", 0.6578, 0.9877, 0.9928], ["Se", 0.658, 0.9871, 0.1103], ["O", 0.8168, 0.3972, 0.7947], ["N", 0.284, 0.3468, 0.5761], ["O", 0.3493, 0.1703, 0.5187], ["Si", 0.9045, 0.9947, 0.5819], ["O", 0.9422, 0.8704, 0.6913], ["O", 0.4457, 0.9576, 0.4091], ["O", 0.5429, 0.7564, 0.6054], ["O", 0.5942, 0.6178, 0.3999], ["O", 0.0004, 0.588, 0.7413], ["O", 0.4914, 0.1852, 0.8543], ["Si", 0.6081, 0.4714, 0.5394], ["O", 0.2397, 0.6946, 0.7031], ["Si", 0.5991, 0.8475, 0.3113], ["Si", 0.586, 0.7751, 0.8501], ["O", 0.0543, 0.6293, 0.4177], ["Si", 0.4498, 0.6012, 0.379], ["Si", 0.026, 0.4264, 0.5691], ["O", 0.7968, 0.0452, 0.5806], ["Si", 0.1334, 0.0873, 0.809], ["O", 0.6444, 0.6052, 0.6447], ["O", 0.2081, 0.0946, 0.3505], ["O", 0.0019, 0.1324, 0.7106], ["O", 0.2679, 0.349, 0.4815], ["Si", 0.3643, 0.0371, 0.8392], ["O", 0.0365, 0.0988, 0.6147], ["O", 0.1804, 0.867, 0.5697], ["O", 0.5341, 0.9238, 0.7309], ["O", 0.0901, 0.0654, 0.8649], ["O", 0.8642, 0.3367, 0.5598], ["O", 0.0682, 0.4001, 0.6215], ["Si", 0.2858, 0.038, 0.3112], ["Si", 0.7887, 0.377, 0.5171], ["Si", 0.5944, 0.0372, 0.382], ["O", 0.9765, 0.9862, 0.5346], ["O", 0.043, 0.8085, 0.2062], ["O", 0.064, 0.1203, 0.4255], ["Si", 0.8558, 0.5352, 0.7666], ["O", 0.151, 0.9535, 0.4346], ["O", 0.836, 0.6907, 0.8921], ["O", 0.2662, 0.0703, 0.8064], ["Sc", 0.3173, 0.7639, 0.3565], ["O", 0.8818, 0.4364, 0.3612], ["N", 0.4666, 0.7133, 0.3362], ["O", 0.3283, 0.5586, 0.6401], ["Si", 0.9368, 0.6082, 0.4549], ["O", 0.7955, 0.8705, 0.4589], ["Si", 0.263, 0.4281, 0.5315], ["Si", 0.7059, 0.5783, 0.3848], ["Si", 0.3778, 0.666, 0.5937], ["Si", 0.7394, 0.6167, 0.8473], ["Sc", 0.447, 0.4089, 0.6365], ["Sc", 0.4243, 0.7536, 0.482], ["O", 0.7021, 0.3093, 0.2944], ["O", 0.7888, 0.6683, 0.3394], ["N", 0.3099, 0.16, 0.6181], ["Sc", 0.6859, 0.0935, 0.5401], ["O", 0.3781, 0.0153, 0.6808], ["O", 0.8369, 0.635, 0.8015], ["O", 0.6222, 0.8893, 0.8109], ["O", 0.5811, 0.9773, 0.3287], ["O", 0.7561, 0.4908, 0.5381], ["Si", 0.521, 0.329, 0.8336], ["O", 0.368, 0.4419, 0.3663], ["O", 0.0301, 0.0345, 0.2091], ["Si", 0.04, 0.0121, 0.717], ["O", 0.1998, 0.617, 0.7942], ["O", 0.6568, 0.1997, 0.382], ["O", 0.9621, 0.9023, 0.3744], ["Si", 0.1418, 0.5815, 0.7396], ["Sc", 0.3472, 0.028, 0.4519], ["O", 0.419, 0.9522, 0.8096], ["Si", 0.4184, 0.177, 0.5717], ["Sc", 0.8607, 0.6956, 0.665], ["O", 0.0143, 0.692, 0.635], ["Si", 0.3404, 0.9064, 0.5611], ["O", 0.8133, 0.8319, 0.6043], ["O", 0.8957, 0.4577, 0.476], ["O", 0.9792, 0.725, 0.4931], ["O", 0.3841, 0.3362, 0.842], ["Si", 0.7445, 0.9764, 0.4608], ["Si", 0.1293, 0.7215, 0.5964], ["O", 0.1583, 0.5876, 0.3456], ["O", 0.7488, 0.8765, 0.3269], ["Sc", 0.968, 0.8866, 0.4781], ["Si", 0.2824, 0.3754, 0.8172], ["Si", 0.611, 0.345, 0.7239], ["Si", 0.056, 0.9299, 0.24], ["Si", 0.1025, 0.0262, 0.3944], ["Si", 0.3773, 0.2897, 0.4772], ["N", 0.128, 0.4275, 0.718], ["N", 0.3846, 0.2128, 0.4288], ["O", 0.661, 0.2351, 0.5051], ["O", 0.7491, 0.5073, 0.7199], ["Si", 0.7238, 0.3383, 0.3505], ["Sc", 0.0369, 0.2593, 0.4565], ["Si", 0.3023, 0.5854, 0.8236], ["O", 0.6179, 0.6114, 0.5558], ["O", 0.553, 0.3383, 0.777], ["N", 0.3129, 0.7737, 0.6027], ["O", 0.4212, 0.7017, 0.8546], ["O", 0.0222, 0.9759, 0.7737], ["N", 0.1552, 0.2427, 0.7876], ["O", 0.0963, 0.3804, 0.5269], ["Si", 0.8597, 0.8298, 0.33], ["O", 0.5316, 0.3464, 0.5793], ["Sc", 0.406, 0.292, 0.3625], ["Si", 0.0524, 0.2633, 0.7454], ["O", 0.6026, 0.8494, 0.2532], ["Si", 0.0373, 0.5045, 0.3822], ["O", 0.6683, 0.1266, 0.7971], ["O", 0.8441, 0.1276, 0.4832], ["O", 0.5202, 0.4241, 0.492], ["O", 0.6461, 0.4564, 0.8592], ["N", 0.4705, 0.0623, 0.5728], ["O", 0.2756, 0.9007, 0.3293], ["O", 0.4294, 0.1758, 0.3127], ["Sc", 0.3975, 0.8608, 0.6821], ["O", 0.3457, 0.8705, 0.5045], ["O", 0.0746, 0.5848, 0.5641], ["O", 0.3633, 0.5163, 0.7857], ["O", 0.6366, 0.4168, 0.3676], ["O", 0.8039, 0.5969, 0.4286], ["O", 0.6105, 0.9191, 0.4976], ["N", 0.3513, 0.6002, 0.5377], ["Si", 0.6563, 0.7094, 0.6024], ["Si", 0.3434, 0.1327, 0.6765], ["N", 0.4796, 0.2959, 0.6864], ["O", 0.222, 0.4446, 0.8546], ["O", 0.2861, 0.9461, 0.8849], ["Si", 0.7753, 0.2547, 0.7682], ["O", 0.385, 0.6539, 0.4225], ["O", 0.0475, 0.3878, 0.4116], ["O", 0.6627, 0.8371, 0.8999], ["O", 0.2069, 0.0171, 0.2614], ["O", 0.2263, 0.3109, 0.6617], ["O", 0.9128, 0.2493, 0.765], ["O", 0.6943, 0.2615, 0.7204], ["O", 0.1994, 0.0812, 0.7035], ["Si", 0.5574, 0.9706, 0.7853], ["Si", 0.1938, 0.2133, 0.6115], ["O", 0.6409, 0.6757, 0.8335], ["Si", 0.1848, 0.4305, 0.6612], ["O", 0.9456, 0.8637, 0.2821], ["O", 0.6939, 0.9979, 0.4096], ["H", 0.9379, 0.0081, 0.202], ["H", 0.5195, 0.7921, 0.2368], ["H", 0.607, 0.2497, 0.2869], ["H", 0.012, 0.7219, 0.2207], ["H", 0.2256, 0.9671, 0.902], ["H", 0.0288, 0.0936, 0.8764], ["H", 0.6463, 0.9007, 0.9173], ["H", 0.8404, 0.7706, 0.9055]]}, "definitions": "The barrier for holes is the channel's valence edge less the insulator's, and that for electrons is the insulator's conduction edge less the channel's. By our own rule, the glass's valence edge passes over one filled level for every 20 anions, which in oxides usually puts it 0.2 to 0.7 eV under the highest, and with nitrogen can put it further. Its conduction edge passes over up to as many empty levels that are spread over fewer than ten atoms.", "run_times": ["r²SCAN and HSE06 on the channel in our DFT code, 2 runs (3 to 12 atoms): 24 to 45 s each on 16 vCPUs (AMD EPYC, Intel Xeon).", "melt, quench and vibrations of the glass with PET-MAD, 6 runs (115 atoms): 2,435 to 3,350 s each on 4 vCPUs (AMD EPYC).", "r²SCAN relaxation of the glass in our DFT code, 6 runs (115 atoms): 192 to 335 s each on 16 vCPUs (AMD EPYC, Intel Xeon).", "levels of the glass in our DFT code, once with HSE06 and twice with dielectric-dependent PBE0, 6 runs (115 atoms): 290 to 438 s each on 16 vCPUs (AMD EPYC, Intel Xeon).", "melt and quench of the film with PET-MAD, 16 runs (152 atoms): 2,594 to 3,321 s each on 4 vCPUs (AMD EPYC).", "relaxation of the sheet on the film with PET-MAD and D3, 16 runs (188 atoms): 354 to 867 s each on 4 vCPUs (AMD EPYC, Intel Xeon).", "r²SCAN+rVV10 relaxation of the stack in our DFT code, 16 runs (188 atoms): 85 to 270 s each on 16 vCPUs (AMD EPYC, Intel Xeon)."]}